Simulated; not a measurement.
{"material": "amorphous Al₀.₆Si₀.₄O₀.₆₈N₀.₆₈ on 4H-SiC", "family": "amorphous insulators on GaN and silicon carbide", "design": {"channel": "4H-SiC", "host": "Al", "guest": "Si", "share": 0.4, "nitrogen": 0.5}, "what": "one cell of amorphous Al₀.₆Si₀.₄O₀.₆₈N₀.₆₈", "formula": "Al33N37O38Si22", "method": "Quenched from the melt with the learned potential PET-MAD, which also gave the vibrations, and relaxed with its cell in r²SCAN (our DFT code). The gap with vibrations is from one snapshot, so its difference from the gap at rest is noisy. A gap is at Γ. It passes over one filled level for every 20 anions, and up to as many empty ones that are spread over fewer than ten atoms. The optical permittivity is from r²SCAN in VASP.", "check_against_measurements": {"summary": "Barriers for holes were compared with 18 photoemission values from three groups, mostly of simple oxides on GaN. A change of insulator within one group's values was 0.63 eV off, against 1.03 eV for predicting no change, but among the metal oxides alone it was hardly better than predicting no change. Barriers for electrons failed the same check (1.6 eV off, no better than no change), and oxynitrides, the interface's own dipole and the other properties are unchecked.", "properties": {"barrier for holes": {"bar": "missed, with an error in a change of 0.63 eV, where 0.5 was allowed and predicting no change gives 1.03", "least_change_taken_as_resolved": "0.65 eV"}}, "failed": {"barrier for electrons": "an error in a change of 1.63 eV, against a bar of 0.50 and 1.60 for predicting no change"}}, "known_limit": "Against 12 measured cases on GaN and SiC, ten of this method's conduction edges were within about 0.8 eV, as often high as low. MgO's was about 3 eV too low, and that of an oxide of Al and Ti 1.5 eV too high. So a change in the barrier for electrons between insulators was no better than predicting none.", "caveats": ["By our own rule, a cell is partly crystallised if its cations' strongest Bragg peak is over half a perfect crystal's. Glassy ones have 0.15 to 0.4 of it, and some lie between.", "The hybrid's gaps of these glasses can miss those of real films by about 2 eV either way. Silica's is 9.9 eV against a measured 8.9 (Afanas'ev and Stesmans, 2000), and MgO's barriers on GaN are 2.3 eV for holes and 0.1 for electrons, against a measured 1.2 and 2.8 (Supardan and colleagues, 2019)."], "quench_ps": 13.8, "partly_crystallised": false, "density_g_cm3": 2.497, "optical_permittivity_zz": 2.921, "gap_ev": {"r2scan": 3.507, "hse06": 4.377, "dielectric_dependent_pbe0": 5.918, "dielectric_dependent_pbe0_with_vibrations": 5.64}, "cations": {"Al": {"anions_around": 4.091, "median_bond_angstrom": 1.856}, "Si": {"anions_around": 4.0, "median_bond_angstrom": 1.694}}, "largest_force_left_ev_angstrom": 0.016, "structure_from_learned_potential": {"lattice_angstrom": [[12.063, 0.0, 0.0], [0.0, 12.063, 0.0], [0.0, 0.0, 12.063]], "sites_fractional": [["Al", 0.293, 0.7478, 0.2034], ["Al", 0.6563, 0.9851, 0.1142], ["Si", 0.4234, 0.1687, 0.7271], ["O", 0.4682, 0.5014, 0.9847], ["O", 0.4177, 0.2213, 0.2495], ["Al", 0.9677, 0.324, 0.1269], ["Al", 0.0614, 0.0809, 0.7698], ["Al", 0.1229, 0.5497, 0.8391], ["N", 0.1199, 0.9932, 0.6627], ["N", 0.1359, 0.1866, 0.8554], ["O", 0.7679, 0.9839, 0.844], ["Al", 0.5814, 0.992, 0.3252], ["O", 0.7682, 0.5139, 0.5978], ["O", 0.0816, 0.5453, 0.5532], ["O", 0.041, 0.1748, 0.1184], ["N", 0.6577, 0.6227, 0.4213], ["N", 0.012, 0.5562, 0.9403], ["Si", 0.3504, 0.9847, 0.0516], ["Si", 0.6383, 0.2581, 0.7787], ["N", 0.2996, 0.7753, 0.3484], ["Al", 0.6282, 0.7888, 0.4772], ["N", 0.5534, 0.1368, 0.7641], ["N", 0.6756, 0.9346, 0.4297], ["N", 0.066, 0.4292, 0.7584], ["O", 0.2766, 0.9405, 0.5121], ["Al", 0.6404, 0.0551, 0.849], ["O", 0.4631, 0.7121, 0.7152], ["O", 0.1054, 0.4159, 0.1583], ["O", 0.4377, 0.0132, 0.3583], ["Si", 0.306, 0.2329, 0.5781], ["N", 0.5422, 0.7708, 0.0136], ["O", 0.6879, 0.6907, 0.1701], ["O", 0.3099, 0.8853, 0.7231], ["Al", 0.0481, 0.394, 0.6127], ["O", 0.4126, 0.5749, 0.3765], ["O", 0.8157, 0.0709, 0.3114], ["Si", 0.9027, 0.1977, 0.5656], ["N", 0.2015, 0.6525, 0.7594], ["O", 0.9566, 0.5529, 0.3687], ["Al", 0.5691, 0.3628, 0.5648], ["Al", 0.8804, 0.5641, 0.2514], ["N", 0.8163, 0.272, 0.173], ["Si", 0.7967, 0.0178, 0.4414], ["Al", 0.1446, 0.3813, 0.0186], ["N", 0.2771, 0.214, 0.4427], ["N", 0.1858, 0.298, 0.6241], ["O", 0.7345, 0.1853, 0.8481], ["Al", 0.1892, 0.6195, 0.6166], ["Al", 0.0083, 0.0214, 0.5625], ["Al", 0.8474, 0.9743, 0.9751], ["N", 0.3372, 0.8554, 0.1078], ["Al", 0.5614, 0.7557, 0.165], ["Si", 0.6405, 0.8479, 0.9433], ["Al", 0.3655, 0.8945, 0.415], ["N", 0.6842, 0.4363, 0.0318], ["Al", 0.176, 0.319, 0.7783], ["N", 0.9314, 0.114, 0.683], ["O", 0.5865, 0.8942, 0.2085], ["Al", 0.1293, 0.2423, 0.4714], ["O", 0.791, 0.0502, 0.0968], ["O", 0.614, 0.8417, 0.8114], ["N", 0.9037, 0.3341, 0.6047], ["N", 0.9562, 0.0569, 0.9085], ["Si", 0.7892, 0.719, 0.0869], ["N", 0.6253, 0.1109, 0.2118], ["Al", 0.1826, 0.1467, 0.1385], ["N", 0.5678, 0.3552, 0.8538], ["Al", 0.3353, 0.5417, 0.8988], ["Al", 0.3658, 0.3241, 0.1446], ["O", 0.3931, 0.5031, 0.7649], ["Si", 0.7731, 0.1428, 0.2068], ["Al", 0.0248, 0.1789, 0.9656], ["N", 0.6283, 0.6216, 0.8374], ["N", 0.3224, 0.6398, 0.5562], ["N", 0.8181, 0.4366, 0.8067], ["Si", 0.3683, 0.689, 0.4343], ["O", 0.4453, 0.0685, 0.0996], ["N", 0.8957, 0.4667, 0.128], ["N", 0.2485, 0.2696, 0.068], ["O", 0.476, 0.7886, 0.4558], ["Al", 0.4349, 0.3653, 0.7767], ["O", 0.2168, 0.6421, 0.1476], ["N", 0.503, 0.2926, 0.0796], ["O", 0.5544, 0.4897, 0.2459], ["N", 0.7629, 0.8443, 0.0194], ["O", 0.1755, 0.5382, 0.3515], ["Si", 0.4363, 0.5471, 0.2496], ["Al", 0.2662, 0.1894, 0.9345], ["N", 0.437, 0.2947, 0.6302], ["N", 0.2236, 0.4494, 0.9117], ["Si", 0.9296, 0.5802, 0.0439], ["Si", 0.5593, 0.386, 0.9909], ["Si", 0.4004, 0.8058, 0.9897], ["O", 0.788, 0.1355, 0.5134], ["N", 0.3323, 0.1035, 0.6466], ["O", 0.3413, 0.4604, 0.2005], ["Si", 0.2576, 0.9774, 0.6396], ["Si", 0.6004, 0.7224, 0.7422], ["O", 0.615, 0.3947, 0.4302], ["O", 0.7523, 0.4772, 0.2689], ["O", 0.606, 0.9815, 0.9746], ["O", 0.2437, 0.0613, 0.0201], ["O", 0.2381, 0.0786, 0.2474], ["Si", 0.6421, 0.4997, 0.3517], ["N", 0.6791, 0.3168, 0.6591], ["Si", 0.7673, 0.4045, 0.1414], ["Si", 0.5093, 0.1758, 0.1564], ["Al", 0.3188, 0.7513, 0.7682], ["Al", 0.5199, 0.6343, 0.9386], ["O", 0.8041, 0.623, 0.9839], ["N", 0.9089, 0.6798, 0.1495], ["Si", 0.7964, 0.4, 0.6706], ["N", 0.3707, 0.6925, 0.9135], ["N", 0.9987, 0.3261, 0.9765], ["Al", 0.1929, 0.5191, 0.2121], ["O", 0.0663, 0.3743, 0.4477], ["Al", 0.9562, 0.4245, 0.8652], ["Al", 0.7294, 0.5196, 0.8947], ["Al", 0.3364, 0.1286, 0.3376], ["Al", 0.4293, 0.5846, 0.6473], ["N", 0.0127, 0.1546, 0.4857], ["N", 0.659, 0.7216, 0.6153], ["O", 0.4428, 0.6692, 0.1885], ["O", 0.9013, 0.9494, 0.4906], ["O", 0.5503, 0.5166, 0.5985], ["Al", 0.8496, 0.1002, 0.8024], ["N", 0.3533, 0.2475, 0.827], ["Si", 0.0686, 0.5062, 0.4207], ["O", 0.3963, 0.9304, 0.9325], ["Si", 0.6675, 0.5915, 0.5596]]}, "structure_after_r2scan": {"lattice_angstrom": [[12.343, -0.249, -0.059], [-0.249, 11.745, 0.097], [-0.059, 0.097, 12.09]], "sites_fractional": [["Al", 0.2991, 0.7449, 0.2057], ["Al", 0.6219, 0.0056, 0.11], ["Si", 0.4238, 0.1649, 0.7305], ["O", 0.4823, 0.4926, 0.9938], ["O", 0.4138, 0.2212, 0.2531], ["Al", 0.9703, 0.323, 0.1272], ["Al", 0.0572, 0.0788, 0.7691], ["Al", 0.1094, 0.5527, 0.8361], ["N", 0.1149, 0.9916, 0.6613], ["N", 0.1351, 0.1869, 0.8564], ["O", 0.7666, 0.9779, 0.8355], ["Al", 0.5784, 0.9917, 0.329], ["O", 0.7696, 0.521, 0.5981], ["O", 0.0832, 0.5572, 0.5498], ["O", 0.0475, 0.1693, 0.1163], ["N", 0.6599, 0.6284, 0.4219], ["N", 0.0061, 0.565, 0.9357], ["Si", 0.3584, 0.9837, 0.0497], ["Si", 0.6393, 0.2543, 0.7784], ["N", 0.3024, 0.7706, 0.3508], ["Al", 0.6261, 0.7888, 0.4759], ["N", 0.5528, 0.13, 0.7566], ["N", 0.6724, 0.935, 0.4309], ["N", 0.0505, 0.4343, 0.7538], ["O", 0.2742, 0.9434, 0.511], ["Al", 0.6365, 0.0342, 0.829], ["O", 0.4659, 0.7158, 0.7102], ["O", 0.1083, 0.4105, 0.1573], ["O", 0.4377, 0.0162, 0.3634], ["Si", 0.3043, 0.2429, 0.5861], ["N", 0.5404, 0.7666, 0.014], ["O", 0.6891, 0.6881, 0.1665], ["O", 0.3039, 0.8885, 0.7209], ["Al", 0.0372, 0.4009, 0.6084], ["O", 0.4162, 0.5674, 0.3812], ["O", 0.817, 0.0641, 0.3098], ["Si", 0.9021, 0.1986, 0.5641], ["N", 0.215, 0.6425, 0.7613], ["O", 0.966, 0.5618, 0.3636], ["Al", 0.5674, 0.3628, 0.5672], ["Al", 0.886, 0.57, 0.2492], ["N", 0.8238, 0.2689, 0.1768], ["Si", 0.7954, 0.0142, 0.4403], ["Al", 0.1459, 0.3776, 0.0176], ["N", 0.2746, 0.2216, 0.4503], ["N", 0.188, 0.3118, 0.6291], ["O", 0.7343, 0.1805, 0.8401], ["Al", 0.1987, 0.6097, 0.6172], ["Al", 0.0029, 0.0205, 0.5634], ["Al", 0.8338, 0.9755, 0.975], ["N", 0.3433, 0.8516, 0.1053], ["Al", 0.567, 0.753, 0.165], ["Si", 0.6405, 0.8421, 0.9428], ["Al", 0.3645, 0.8937, 0.4206], ["N", 0.6928, 0.427, 0.0349], ["Al", 0.1606, 0.3307, 0.7805], ["N", 0.9313, 0.1129, 0.6825], ["O", 0.5823, 0.896, 0.2086], ["Al", 0.1309, 0.2491, 0.4796], ["O", 0.7686, 0.0497, 0.0956], ["O", 0.6049, 0.8518, 0.8095], ["N", 0.8964, 0.3379, 0.6009], ["N", 0.9483, 0.0566, 0.9099], ["Si", 0.7879, 0.7169, 0.0824], ["N", 0.6238, 0.1199, 0.224], ["Al", 0.1853, 0.1436, 0.1405], ["N", 0.5774, 0.3542, 0.8573], ["Al", 0.3076, 0.556, 0.8618], ["Al", 0.369, 0.3253, 0.1387], ["O", 0.3996, 0.5016, 0.7657], ["Si", 0.7711, 0.1378, 0.208], ["Al", 0.0247, 0.1763, 0.9666], ["N", 0.6271, 0.6283, 0.8405], ["N", 0.327, 0.6316, 0.5574], ["N", 0.814, 0.4373, 0.8049], ["Si", 0.3713, 0.683, 0.4343], ["O", 0.4631, 0.0606, 0.1044], ["N", 0.902, 0.4682, 0.13], ["N", 0.2502, 0.2716, 0.0651], ["O", 0.4756, 0.7871, 0.4595], ["Al", 0.4422, 0.363, 0.7888], ["O", 0.2226, 0.6382, 0.1455], ["N", 0.5032, 0.2909, 0.0841], ["O", 0.5574, 0.4905, 0.2491], ["N", 0.7632, 0.8357, 0.0062], ["O", 0.181, 0.5369, 0.3514], ["Si", 0.4414, 0.5432, 0.2548], ["Al", 0.2664, 0.1896, 0.9325], ["N", 0.4368, 0.2981, 0.637], ["N", 0.2127, 0.4451, 0.8986], ["Si", 0.928, 0.5852, 0.0407], ["Si", 0.5667, 0.383, 0.9958], ["Si", 0.4045, 0.8033, 0.9891], ["O", 0.79, 0.1344, 0.5105], ["N", 0.3243, 0.1084, 0.6514], ["O", 0.3441, 0.457, 0.2048], ["Si", 0.2496, 0.9807, 0.6372], ["Si", 0.6005, 0.7276, 0.7411], ["O", 0.6163, 0.3946, 0.4328], ["O", 0.7564, 0.4796, 0.2706], ["O", 0.6082, 0.979, 0.9674], ["O", 0.2547, 0.0602, 0.0253], ["O", 0.2363, 0.0793, 0.2546], ["Si", 0.6474, 0.5018, 0.3517], ["N", 0.6758, 0.3172, 0.6579], ["Si", 0.7752, 0.4017, 0.144], ["Si", 0.5097, 0.181, 0.1702], ["Al", 0.3306, 0.7561, 0.7636], ["Al", 0.514, 0.6262, 0.9362], ["O", 0.8038, 0.6168, 0.9828], ["N", 0.908, 0.6872, 0.1435], ["Si", 0.7934, 0.4013, 0.6688], ["N", 0.3736, 0.6915, 0.9077], ["N", 0.9989, 0.3264, 0.9762], ["Al", 0.1994, 0.5126, 0.2135], ["O", 0.0634, 0.3797, 0.4524], ["Al", 0.9473, 0.4245, 0.8663], ["Al", 0.7244, 0.5152, 0.8923], ["Al", 0.3315, 0.131, 0.3478], ["Al", 0.4361, 0.5817, 0.6446], ["N", 0.0119, 0.1594, 0.4889], ["N", 0.6593, 0.7273, 0.6163], ["O", 0.4463, 0.6696, 0.1954], ["O", 0.896, 0.9454, 0.4918], ["O", 0.5541, 0.5182, 0.5989], ["Al", 0.8477, 0.1, 0.8004], ["N", 0.37, 0.2355, 0.8396], ["Si", 0.0726, 0.514, 0.4183], ["O", 0.4008, 0.9325, 0.9305], ["Si", 0.6705, 0.5959, 0.5604]]}, "run_times": ["r²SCAN and HSE06 on the channel's crystal in our DFT code (8 atoms): 8 s on 16 vCPUs (Intel Xeon).", "melt, quench and vibrations of the glass with PET-MAD, 6 runs (130 atoms): 3,363 to 4,250 s each on 4 vCPUs (AMD EPYC).", "r²SCAN relaxation of the glass in our DFT code, 6 runs (130 atoms): 141 to 482 s each on 16 vCPUs (AMD EPYC, Intel Xeon).", "levels of the glass in our DFT code, once with HSE06 and twice with dielectric-dependent PBE0, 6 runs (130 atoms): 267 to 592 s each on 16 vCPUs (Intel Xeon).", "melt and quench of the insulator on the channel with PET-MAD, 10 runs (300 atoms): 1,216 to 1,930 s each on 16 vCPUs (AMD EPYC, Intel Xeon).", "r²SCAN relaxation of the stack in our DFT code, 10 runs (396 atoms): 212 to 589 s each on 16 vCPUs (Intel Xeon)."]}